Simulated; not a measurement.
{"formula": "Cs3TlMn2Cl9", "space_group": "P-3m1", "property": "relaxed structure and formation energy", "method": {"name": "r²SCAN+U+rVV10 (U = 1.7 eV on Mn)", "program": "dft", "known_error": "On oxides and halides with a U in our tests, it missed measured formation enthalpies by 0.03 eV per atom and volumes by 2% on average. Its competing phases and elements may have used any of our builds. Put on one zero, their energies agreed within 0.13 meV per atom in nine of ten, but about one magnetic run in fifty ended in another state."}, "notes": ["A learned potential took the relaxation's first steps, and DFT finished it. No distortion of lower symmetry was looked for, except any that an order of spins or orbitals brings, so the crystal may be unstable against one.", "The values with spin–orbit coupling rest on a further run, with no atom moved and the spins started along c. All the others leave it out.", "The hull is built from a list of measured and predicted phases of these elements, in the same method. Most of those were relaxed by a learned potential and then loosely by DFT, which in a few left the potential's cell as it was.", "The energies of the metals with a U, and of O₂, F₂ and Cl₂, each have a shift that is fitted to measured formation enthalpies.", "The states at the Fermi level are averaged over about 0.1 eV.", "A label such as Cs1 counts that element's sites, in the structure's order.", "The formation energy is relative to bcc Cs, hcp Tl, Mn's fitted energy and Cl₂'s fitted energy.", "Our list of phases has no other structure of this formula, so none was compared.", "r²SCAN+U+rVV10 can choose the wrong magnetic order, or give one to a crystal that really has none."], "caution": "Some of these results are doubtful; see the notes after them.", "values": {"formation_energy_eV_per_atom": -1.816, "energy_above_hull_meV_per_atom": 27, "band_gap_eV": 0.0, "states_at_fermi_level_per_eV_per_atom": 0.11, "unenhanced_sommerfeld_coefficient_mJ_per_K2_per_mol_of_atoms": 0.27, "density_g_per_cm3": 4.03, "volume_Å3_per_atom": 28.37, "magnetic_order": "antiferromagnetic", "kind_of_order_is_decided_in_this_method": true, "net_moment_μB_per_formula_unit": 0.0, "formation_energy_with_spin_orbit_eV_per_atom": -1.807, "band_gap_with_spin_orbit_eV": 0.0, "states_at_fermi_level_with_spin_orbit_per_eV_per_atom": 0.11, "dimensions_of_bonding": 3, "is_polar": false, "nearest_neighbours_Å": {"Mn–Cl": 2.48, "Tl–Cl": 2.79, "Cs–Cl": 3.65}, "neighbours": {"Cs1": "12 Cl (6 at 3.65 and 6 at 3.68 Å) [CsCl₁₂ cuboctahedron]", "Cs2": "12 Cl (6 at 3.69, 3 at 3.70 and 3 at 3.74 Å) [CsCl₁₂ cuboctahedron]", "Tl": "6 Cl at 2.79 Å [TlCl₆ octahedron]", "Mn": "6 Cl (3 at 2.48 and 3 at 2.55 Å) [MnCl₆ octahedron]", "Cl1": "2 Mn at 2.55 Å (180° apart) and 4 Cs (2 at 3.68 and 2 at 3.70 Å)", "Cl2": "1 Mn at 2.48 Å, 1 Tl at 2.79 Å (Mn–Cl–Tl 180°) and 4 Cs (1 at 3.65, 2 at 3.69 and 1 at 3.74 Å)"}, "lowest_mixture_of_other_formulas": [{"formula": "CsMnCl3", "space_group": "R-3m", "share_of_atoms": 0.667, "formation_energy_eV_per_atom": -1.982, "structure_is_from": "the Materials Project"}, {"formula": "Cs2TlCl5", "space_group": "Pnma", "share_of_atoms": 0.267, "formation_energy_eV_per_atom": -1.669, "structure_is_from": "the Materials Project"}, {"formula": "TlCl", "space_group": "Pm-3m", "share_of_atoms": 0.067, "formation_energy_eV_per_atom": -1.158, "structure_is_from": "the Materials Project"}], "energy_above_that_mixture_meV_per_atom": 27}, "structure": {"cell": {"a": 7.361, "c": 9.069}, "sites": [["Cs", "1a", 0, 0, 0], ["Cs", "2d", "1/3", "2/3", 0.3343], ["Tl", "1b", 0, 0, 0.5], ["Mn", "2d", "1/3", "2/3", 0.8446], ["Cl", "3e", 0.5, 0, 0], ["Cl", "6i", 0.1764, 0.8236, 0.6829]], "relaxed_in": "r²SCAN+U+rVV10 (U = 1.7 eV on Mn)", "before_relaxation": {"source": "a calculated one from the Alexandria database", "space_group": "P-3m1", "cell": {"a": 7.467, "c": 9.425}, "sites": [["Cs", "1a", 0, 0, 0], ["Cs", "2d", "1/3", "2/3", 0.3269], ["Tl", "1b", 0, 0, 0.5], ["Mn", "2d", "1/3", "2/3", 0.8453], ["Cl", "3e", 0.5, 0, 0], ["Cl", "6i", 0.1805, 0.8195, 0.6999]]}}, "notes_on_the_results": {"notes": ["Through its 6 Cl, Tl shares corners with 6 Mn. Through its 6 Cl, Mn shares corners with 3 Tl and 3 Mn (Mn–Cl–Mn 180°). That count leaves out Cs.", "Occupations of the d shells' natural orbitals, out of 1 for each spin, with U = 1.7 eV on Mn: Mn, majority 1.00 × 3, 0.97 × 2 and minority 0.11 × 2, 0.03 × 3.", "The electrons with a U may settle in several states, and this is the lowest that a search found in this cell.", "Its Fermi level lies about 1.1 eV below a gap of about 2.8 eV, with 2 holes between them for every 30 atoms.", "The crystal comes out as a metal with its U, which suits insulators: a U favours moments, and an order of charges or orbitals that would open a gap can be missed."]}, "run_times": {"relaxation_and_ground_state": ["The learned potential PET-OMat, first guess at the structure, which DFT may not use (15 atoms): 10 s on 4 vCPUs (AMD EPYC).", "r²SCAN+U+rVV10 single point, 6 runs (spin-polarised): from 16 s (15 atoms, 48 k-points, light settings) to 24 s (30 atoms, 9 k-points, light settings) on 4 vCPUs (Intel Xeon), summing to 2.1 min.", "r²SCAN+U+rVV10 single point, 14 runs (spin-polarised): from 7 s (15 atoms, 4×4×4 k-mesh, light settings) to 53 s (30 atoms, 144 k-points) on 16 vCPUs, summing to 5.2 min.", "r²SCAN+U+rVV10 search for the lowest filling of the orbitals, 2 runs (spin-polarised, light settings): 30 s (15 atoms, 9 k-points) and 30 s (30 atoms, 4 k-points) on 4 vCPUs (Intel Xeon).", "r²SCAN+U+rVV10 relaxation, 2 runs (spin-polarised): 24 s (15 atoms, 100 k-points, 8 steps) and 35 s (30 atoms, 50 k-points, 6 steps) on 16 vCPUs.", "r²SCAN+U+rVV10 single point with band energies (30 atoms, 144 k-points, bands at 51 k-points, spin-polarised): 2.0 min on 16 vCPUs (Intel Xeon).", "r²SCAN+U+rVV10 single point with density of states (30 atoms, 36 k-points, 288-point k-mesh for the density of states, spin-polarised): 69 s on 16 vCPUs (Intel Xeon).", "r²SCAN+U+rVV10+SOC single point with density of states (30 atoms, 36 k-points, 288-point k-mesh for the density of states): 1.9 min on 16 vCPUs (Intel Xeon).", "Together these used 3.2 vCPU-hours."]}}